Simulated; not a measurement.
{"material": "ZrO2 with Ba on 3.12% of the cation sites and compensating vacancies on 1.56% of the O sites, stress-free", "series": ["Fluorite oxides with 1 Ba on cation sites and 1 anion vacancy, in a cell of 32 formula units, stress-free: the host changes", "ZrO2 with 1 X on cation sites and 1 anion vacancy, in a cell of 32 formula units, stress-free: the element X changes", "ZrO2 with n Ba on cation sites and n anion vacancies, in a cell of 32 formula units, stress-free: the number n changes"], "method": "Plane-wave PAW DFT in our DFT code, with static nuclei, in a neutral periodic cell of 32 formula units, Zr31BaO63. Structures were searched with the learned potential PET-MAD, which also proposed the steps, and relaxed on r²SCAN+rVV10's forces at the k-point (¼, ¼, ¼). Values in r²SCAN, PBEsol and LDA are each relaxed again in that functional, on its own lattice, and HSE06's are single points on the r²SCAN+rVV10 structures. Energies, gaps and charges are taken on four k-points that include Γ, after a search for lower electronic states, which also tries spin in the main method, and in the others if the gap is narrow. A gap is between the last filled and the first empty level there, a defect's included. The smooth cutoff is centred at 570 eV, or 510 eV in HSE06. The cell's edges are free and its angles held. The polar phase's long axis is a, its polar and spacer layers alternate along b, and its polar axis is c. Space groups are those of the pure oxides. The starting state was tested for a plateau by relaxing its atoms further, towards 0.001 eV/Å, and then its cell if they moved, and any fall of over 0.5 meV per formula unit was kept. The reversed states and any minimum on a route weren't tested so. The cations are in one fixed quasi-random arrangement. Coordinations are Hoppe's effective ones, with their weighted bond lengths. The dopants' and vacancies' sites aren't searched again in the reversed state, so it can differ in energy. Uniform reversal is a climbing elastic band on which the rows of anions along c are held in step, as is the ions' net shift along a and b. The atoms are otherwise free. A barrier is its top over the starting state. That top wasn't tested for a second unstable direction, so a lower way may lie beside it. The polarisation is half the charge that a reversal moves along c, by Berry phases. Those phases, and the images' and the reversed state's energies, are at (¼, ¼, ¼). The steepest slope is the field along c at which the band's own path would run downhill throughout. Nothing is relaxed in a field, so it only estimates the intrinsic coercive field. Real films switch by nuclei and moving walls, at lower fields. The free path holds no atoms, and its barrier depends on the cell's size. It was searched with PET-MAD, on which its way between the saddles rests. The other methods have only the saddle that is highest in the main one.", "known_errors": ["The checks against measurements give mean differences, for r²SCAN+rVV10 unless another method is named. Our marks were set beforehand. A value's is in brackets, and changes between compositions or stresses have to be within 50% of their size, with 80% going the right way.", "The polarisation by the tetragonal route, against spontaneous ones inferred from Y-doped HfO2 films: 12% off on 3 values (mark 20%). This met our marks.", "That polarisation, against √3 times the remanent one of (111) HfO2 films with Ce, Y or Zr: 2.1 times as large on 5 values (mark 20%); the changes are 46% off; 2 of 2 go the right way. This missed our marks. A remanent value counts only the part of a film that is polar and switches.", "The steepest slope of a uniform reversal's energy against its polarisation, on the route where it's least, against the coercive fields along c of (111) HfO2 films with Ce, Y or Zr: 7.7 times as large on 5 values (mark 50%). This missed our marks. Films switch by nuclei and moving walls.", "Barriers have no measured values. Other dopants weren't checked, nor the effects of vacancies or strain.", "VASP's r²SCAN+rVV10 differs by 4% on 22 barriers (of 74 meV per formula unit on average).", "In undoped crystals, on 24 barriers (of 106 meV per formula unit on average), the differences from the RPA are 5% for r²SCAN+rVV10, 7% for r²SCAN, 5% for PBEsol, 9% for LDA and 12% for HSE06.", "The free path is searched twice, the second time harder, and the lower sound one is kept. ", "Our DFT code warns that the Berry phases' mesh is coarse, but 2×2×4 k-points changed 15 polarisations by 0.3% at most.", "Another quasi-random arrangement of the dopants changed 48 uniform barriers by 11% on average, and 37 meV per formula unit at most."], "starting_state": {"r²SCAN+rVV10": {"a_b_c_A": [5.291, 5.062, 5.11], "volume_per_cation_site_A3": 34.22, "by_element": {"Ba": {"coordination": 7.0, "bond_A": 2.599, "bader_charge_e": 1.53}, "Zr": {"coordination": 6.6, "bond_A": 2.143, "bader_charge_e": 2.68}, "O": {"coordination": 3.3, "bond_A": 2.143, "bader_charge_e": -1.34}}, "mean_anion_shifts_from_fluorite_A": {"tetragonal_along_a": 0.356, "polar_along_c": 0.29, "antipolar_along_c": 0.285}}, "gap_eV": {"r²SCAN+rVV10": 4.21, "HSE06": 5.29}}, "uniform_reversal": {"by the tetragonal structure": {"motion": "The threefold oxygens go back through their fluorite sites, and the same layers end polar.", "no_band_to_a_reversed_state": "In r²SCAN+rVV10 the reversed state relaxed to a structure nearer to the tetragonal phase. It ended 0.19 Å rms from the pure tetragonal phase, with 1 atom over 0.7 Å from its sites, and 10% of the way to the polar phase.", "barrier_to_the_tetragonal_phase_meV_per_formula_unit": {"r²SCAN+rVV10": 35.5, "HSE06": 33.3}, "r²SCAN+rVV10": {"tetragonal_minimum": "yes", "anions'_mean_travel_against_the_cations_A": 0.264, "effective_charge_of_an_anion_over_that_travel_e": -1.97, "images": {"charge_switched_uC_per_cm2": [0.0, 6.6, 13.4, 21.0, 29.5, 38.4, 47.8], "energy_meV_per_formula_unit": [0.0, 5.8, 18.3, 30.4, 35.4, 31.7, 27.4], "largest_force_left_eV_per_A": 0.04}}, "top": {"r²SCAN+rVV10": {"a_b_c_A": [5.249, 5.105, 5.116], "volume_per_cation_site_A3": 34.28, "by_element": {"Ba": {"coordination": 7.1, "bond_A": 2.581, "bader_charge_e": 1.53}, "Zr": {"coordination": 6.3, "bond_A": 2.138, "bader_charge_e": 2.69}, "O": {"coordination": 3.2, "bond_A": 2.14, "bader_charge_e": -1.35}}, "mean_anion_shifts_from_fluorite_A": {"tetragonal_along_a": 0.3, "polar_along_c": 0.121, "antipolar_along_c": 0.098}}, "gap_eV": {"r²SCAN+rVV10": 4.37, "HSE06": 5.47}}}, "with the layers changing roles": {"motion": "The spacer layers turn polar as the polar ones turn into spacers. Halfway is the Pbcn structure, or the tetragonal one where the antipolar shift vanishes.", "barrier_meV_per_formula_unit": {"r²SCAN+rVV10": 51.9, "r²SCAN": 48.9, "PBEsol": 48.7, "LDA": 48.1, "HSE06": 47.5}, "polarisation_uC_per_cm2": {"r²SCAN+rVV10": 48.2, "r²SCAN": 46.2, "PBEsol": 48.9, "LDA": 51.0}, "steepest_slope_as_a_field_there_and_back_MV_per_cm": {"r²SCAN+rVV10": [9.4, 7.4], "r²SCAN": [9.0, 7.3], "PBEsol": [9.2, 7.1], "LDA": [8.7, 6.3]}, "reversed_state's_energy_meV_per_formula_unit": {"r²SCAN+rVV10": 28.7, "r²SCAN": 25.9, "PBEsol": 26.4, "LDA": 29.6}, "antipolar_shift_near_halfway_A": {"r²SCAN+rVV10": 0.03, "r²SCAN": 0.04, "PBEsol": 0.02, "LDA": 0.02}, "r²SCAN+rVV10": {"anions'_mean_travel_against_the_cations_A": 0.532, "effective_charge_of_an_anion_over_that_travel_e": -1.97, "images": {"charge_switched_uC_per_cm2": [0.0, 4.9, 10.3, 16.3, 23.7, 33.4, 39.8, 48.2, 57.9, 65.9, 73.3, 79.6, 85.4, 91.0, 96.5], "energy_meV_per_formula_unit": [0.0, 3.2, 12.0, 24.0, 35.5, 40.8, 39.2, 36.8, 39.7, 47.7, 51.8, 48.8, 40.8, 32.5, 28.7], "largest_force_left_eV_per_A": 0.07}}, "top": {"r²SCAN+rVV10": {"a_b_c_A": [5.259, 5.113, 5.12], "volume_per_cation_site_A3": 34.42, "by_element": {"Ba": {"coordination": 6.9, "bond_A": 2.558, "bader_charge_e": 1.54}, "Zr": {"coordination": 6.3, "bond_A": 2.135, "bader_charge_e": 2.69}, "O": {"coordination": 3.2, "bond_A": 2.138, "bader_charge_e": -1.35}}, "mean_anion_shifts_from_fluorite_A": {"tetragonal_along_a": 0.307, "polar_along_c": -0.105, "antipolar_along_c": 0.121}}, "gap_eV": {"r²SCAN+rVV10": 4.25, "HSE06": 5.35}}}, "across the cation planes": {"motion": "The threefold oxygens go on through a plane of cations, by the Pbcm structure. That moves charge the opposite way to the other two routes.", "barrier_meV_per_formula_unit": {"r²SCAN+rVV10": 125.4, "r²SCAN": 136.7, "PBEsol": 129.9, "LDA": 127.6, "HSE06": 156.0}, "polarisation_uC_per_cm2": {"r²SCAN+rVV10": 63.4, "r²SCAN": 64.8, "PBEsol": 63.5, "LDA": 63.2}, "steepest_slope_as_a_field_there_and_back_MV_per_cm": {"r²SCAN+rVV10": [14.1, 14.1], "r²SCAN": [14.9, 14.9], "PBEsol": [14.8, 14.8], "LDA": [15.0, 15.0]}, "reversed_state's_energy_meV_per_formula_unit": {"r²SCAN+rVV10": -0.1, "r²SCAN": -0.1, "PBEsol": -0.1, "LDA": -0.1}, "r²SCAN+rVV10": {"anions'_mean_travel_against_the_cations_A": 0.678, "effective_charge_of_an_anion_over_that_travel_e": -2.03, "images": {"charge_switched_uC_per_cm2": [0.0, 8.5, 19.7, 33.0, 47.7, 63.4, 79.1, 93.9, 107.2, 118.4, 126.8], "energy_meV_per_formula_unit": [0.0, 7.7, 34.3, 74.2, 110.4, 125.1, 110.4, 74.1, 34.2, 7.6, -0.1], "largest_force_left_eV_per_A": 0.07}}, "top": {"r²SCAN+rVV10": {"a_b_c_A": [5.319, 5.008, 5.024], "volume_per_cation_site_A3": 33.46, "by_element": {"Ba": {"coordination": 7.2, "bond_A": 2.622, "bader_charge_e": 1.52}, "Zr": {"coordination": 6.0, "bond_A": 2.124, "bader_charge_e": 2.67}, "O": {"coordination": 3.0, "bond_A": 2.112, "bader_charge_e": -1.34}}, "mean_anion_shifts_from_fluorite_A": {"tetragonal_along_a": 0.36, "polar_along_c": 0.618, "antipolar_along_c": 0.618}}, "gap_eV": {"r²SCAN+rVV10": 3.91, "HSE06": 4.95}}}}, "easiest_uniform_route": {"r²SCAN+rVV10": "with the layers changing roles", "r²SCAN": "with the layers changing roles", "PBEsol": "with the layers changing roles", "LDA": "with the layers changing roles", "HSE06": "with the layers changing roles"}, "lowest_free_path_found": {"search": "PET-MAD relaxed 8 paths, towards 2 reversed states. The one that was kept, by its r²SCAN+rVV10 top, began as the route with the layers changing roles, taken as a moving front. It has 2 high summits in PET-MAD, of which r²SCAN+rVV10 refined 1.", "barrier_meV_per_formula_unit": {"r²SCAN+rVV10": 46.8, "r²SCAN": 43.6, "PBEsol": 43.5, "LDA": 43.3, "HSE06": 41.3}, "r²SCAN+rVV10": {"barrier_eV_per_cell": 1.5, "barrier_over_the_lowest_uniform_one": 0.9, "rows_of_oxygen_at_the_top": {"under a fifth of the way": 1, "on their way": 7, "over four fifths of the way": 8}}, "top": {"r²SCAN+rVV10": {"a_b_c_A": [5.262, 5.109, 5.126], "volume_per_cation_site_A3": 34.45, "by_element": {"Ba": {"coordination": 7.1, "bond_A": 2.572, "bader_charge_e": 1.54}, "Zr": {"coordination": 6.3, "bond_A": 2.135, "bader_charge_e": 2.69}, "O": {"coordination": 3.2, "bond_A": 2.138, "bader_charge_e": -1.35}}, "mean_anion_shifts_from_fluorite_A": {"tetragonal_along_a": 0.313, "polar_along_c": -0.119, "antipolar_along_c": 0.143}}, "gap_eV": {"r²SCAN+rVV10": 4.3, "HSE06": 5.41}}}, "changes": {"from": "ZrO2, stress-free", "the barrier to uniform reversal with the layers changing roles, in meV per formula unit": "Not compared, as the two cases' bands pass by different structures halfway.", "the barrier to uniform reversal across the cation planes, in meV per formula unit": {"r²SCAN+rVV10": -3.7, "r²SCAN": -5.7, "PBEsol": -4.9, "LDA": -3.1, "HSE06": -7.8, "methods_agree_on_the_sign": "yes"}, "the barrier on the lowest free path found, in meV per formula unit": {"r²SCAN+rVV10": 4.6, "r²SCAN": 2.8, "PBEsol": 1.9, "LDA": 5.0, "HSE06": 0.4, "methods_agree_on_the_sign": "too close to tell", "note": "The two paths lead to different reversed states, by different routes, which the methods can rank differently. The two paths differ in kind, as only one has its rows in step at its top."}, "the polarisation that reverses across the cation planes, in μC/cm²": {"r²SCAN+rVV10": -3.1, "r²SCAN": -3.0, "PBEsol": -2.7, "LDA": -2.9, "methods_agree_on_the_sign": "yes"}}, "r²SCAN+rVV10_structure_at_the_top_with_the_layers_changing_roles": {"cell_A": [[10.518, 0.0, 0.0], [0.0, 10.226, 0.0], [0.0, 0.0, 10.239]], "fractional_positions": {"Ba": "0.9845 0.9806 0.9995", "Zr": "0.0095 0.0005 0.5307; 0.9854 0.2496 0.2719; 0.9921 0.2661 0.7813; 0.0123 0.5000 0.0362; 0.0092 0.4913 0.5225; 0.9868 0.7597 0.2823; 0.0184 0.7306 0.7559; 0.2336 0.9939 0.2719; 0.2498 0.0039 0.7694; 0.2578 0.2473 0.0270; 0.2575 0.2552 0.5226; 0.2419 0.4955 0.2765; 0.2489 0.4946 0.7839; 0.2628 0.7544 0.0309; 0.2558 0.7576 0.5239; 0.5123 0.0032 0.0237; 0.5031 0.9958 0.5258; 0.4880 0.2512 0.2739; 0.4943 0.2563 0.7722; 0.5059 0.5008 0.0263; 0.5046 0.4942 0.5267; 0.4915 0.7551 0.2787; 0.4972 0.7448 0.7654; 0.7368 0.0001 0.2786; 0.7438 0.0214 0.7622; 0.7525 0.2600 0.0324; 0.7605 0.2641 0.5298; 0.7388 0.4976 0.2842; 0.7513 0.5133 0.7833; 0.7485 0.7448 0.0361; 0.7608 0.7630 0.5349", "O": "0.1619 0.1162 0.1320; 0.0755 0.1080 0.3732; 0.1710 0.1017 0.6080; 0.1050 0.1241 0.8488; 0.1015 0.3665 0.1533; 0.1444 0.3702 0.4012; 0.1079 0.3671 0.6473; 0.1495 0.3685 0.9019; 0.1713 0.6021 0.1245; 0.0843 0.6133 0.3821; 0.1559 0.6194 0.6416; 0.0991 0.6080 0.8845; 0.1171 0.8474 0.1599; 0.1405 0.8707 0.4045; 0.1108 0.8686 0.6459; 0.1687 0.8578 0.8847; 0.4146 0.1451 0.1222; 0.3294 0.1438 0.3707; 0.4094 0.1375 0.6308; 0.3489 0.1334 0.8821; 0.3526 0.3846 0.1488; 0.3946 0.3838 0.4004; 0.3559 0.3815 0.6501; 0.4007 0.3814 0.8985; 0.4145 0.6432 0.1319; 0.3326 0.6414 0.3789; 0.4054 0.6337 0.6298; 0.3527 0.6310 0.8839; 0.3568 0.8919 0.1460; 0.3906 0.8833 0.4001; 0.3611 0.8787 0.6474; 0.4262 0.8767 0.8966; 0.6580 0.1135 0.1309; 0.5748 0.1028 0.3724; 0.6519 0.1260 0.6223; 0.5956 0.1264 0.8792; 0.6006 0.3670 0.1490; 0.6421 0.3652 0.4021; 0.6086 0.3790 0.6539; 0.6513 0.3894 0.9031; 0.6570 0.6079 0.1392; 0.5807 0.6089 0.3827; 0.6558 0.6283 0.6422; 0.6053 0.6371 0.8965; 0.5990 0.8644 0.1447; 0.6428 0.8647 0.4018; 0.6112 0.8801 0.6548; 0.7081 0.9016 0.9143; 0.8943 0.1540 0.1340; 0.8258 0.1436 0.3819; 0.9086 0.1433 0.6309; 0.8398 0.1582 0.8730; 0.8500 0.3951 0.1511; 0.8932 0.3839 0.4023; 0.8567 0.3916 0.6537; 0.8994 0.4033 0.9002; 0.9143 0.6437 0.1297; 0.8295 0.6432 0.3843; 0.9093 0.6359 0.6247; 0.8536 0.6713 0.8754; 0.8416 0.8700 0.1674; 0.8914 0.8866 0.4114; 0.8665 0.8852 0.6704"}}, "run_times": ["tighter r²SCAN+rVV10 relaxations of the phases in our DFT code, 4 runs (95 atoms): 89 to 121 s each on 8 vCPUs (Intel Xeon).", "one route's r²SCAN+rVV10 relaxations and elastic bands in our DFT code, with starts and steps from PET-MAD, 3 runs (95 atoms): 694 to 1,493 s each on 4 vCPUs (AMD EPYC).", "a search for paths with PET-MAD, and its r²SCAN+rVV10 saddles in our DFT code (95 atoms): 692 s on 8 vCPUs (AMD EPYC).", "a search for paths with PET-MAD, and its r²SCAN+rVV10 saddles in our DFT code (95 atoms): 924 s on 16 vCPUs (AMD EPYC).", "r²SCAN+rVV10 single points in our DFT code, with a search for lower electronic states and Bader charges (95 atoms): 1,179 s on 8 vCPUs (AMD EPYC).", "the phases, bands and saddle relaxed again in r²SCAN, in our DFT code, with steps from PET-MAD (95 atoms): 1,356 s on 4 vCPUs (AMD EPYC).", "tighter r²SCAN relaxations of the phases in our DFT code (95 atoms): 363 s on 8 vCPUs (Intel Xeon).", "r²SCAN single points in our DFT code, with a search for lower electronic states (95 atoms): 395 s on 8 vCPUs (AMD EPYC).", "the phases, bands and saddle relaxed again in PBEsol, in our DFT code, with steps from PET-MAD (95 atoms): 818 s on 4 vCPUs (AMD EPYC).", "tighter PBEsol relaxations of the phases in our DFT code (95 atoms): 261 s on 8 vCPUs (Intel Xeon).", "PBEsol single points in our DFT code, with a search for lower electronic states (95 atoms): 85 s on 8 vCPUs (AMD EPYC).", "the phases, bands and saddle relaxed again in LDA, in our DFT code, with steps from PET-MAD (95 atoms): 1,069 s on 4 vCPUs (AMD EPYC).", "tighter LDA relaxations of the phases in our DFT code (95 atoms): 207 s on 8 vCPUs (Intel Xeon).", "LDA single points in our DFT code, with a search for lower electronic states (95 atoms): 76 s on 8 vCPUs (AMD EPYC).", "HSE06 single points in our DFT code, with a search for lower electronic states (95 atoms): 60 s on one H200.", "r²SCAN+rVV10 single points in our DFT code, with a search for lower electronic states and Berry phases (95 atoms): 1,121 s on 8 vCPUs (AMD EPYC).", "r²SCAN single points in our DFT code, with a search for lower electronic states and Berry phases (95 atoms): 708 s on 8 vCPUs (AMD EPYC).", "PBEsol single points in our DFT code, with a search for lower electronic states and Berry phases (95 atoms): 195 s on 8 vCPUs (AMD EPYC).", "LDA single points in our DFT code, with a search for lower electronic states and Berry phases (95 atoms): 180 s on 8 vCPUs (AMD EPYC)."]}